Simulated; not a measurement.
{"case": "Bi in place of Si at the interface of CoSi₂(111) on Si(111), type B", "method": "The results below are calculated by density functional theory, and not measured. Each follows the name of its functional. The learned potential PET-MAD relaxed 142 starting structures. From its lowest and displacements of the best, r²SCAN in our DFT code (PAW, 500 eV, Gaussian smearing of 0.1 eV) relaxed 15 to 0.02 eV/Å on a shifted 3×3 k-mesh, and gave the listed sites' values on 6×6. The slab has a dipole correction. Its two ends are held, at the distance that PET-MAD's relaxation or else the clean cell gave, unless r²SCAN's stress across it was over 0.3 GPa and so reset that. HSE06, also in our DFT code, ran on the whole cell at r²SCAN's structures. Its value is its difference from r²SCAN on 4×4, added to r²SCAN's. Taking that on 3×3 instead moves the energies and shifts that are given by up to 0.01 eV. For 4 of HSE06's sites our DFT code warned that a state with a gap or unpaired electrons might lie lower, which wasn't pursued. Band edges are the bulk crystal's in the same functional, placed in the cell by the potential at its atoms. For the lower density, only each region's lowest site, and any undistorted rival of a distorted one, were relaxed again by r²SCAN in a wider cell, with spin where they had it and values on 3×3. The meshes leave a change of under about 0.03 eV between the densities unresolved. A site has spin only where a moment is given. Nothing has spin–orbit coupling.", "check_against_measurements": "This method failed its check against measurements: r²SCAN missed 14 segregation and partition energies at silicides and germanides by 0.46 eV (root mean square), against 0.28 eV for guessing zero, though nearly all of those rest on one study each and about half weren't at equilibrium. Its shifts at the lowest site missed 22 measured changes in the effective barrier, mostly at unknown densities of dopant, by 0.26 eV, against 0.29 eV for guessing no change, and had the right sign for only 11 of the 15 that were 0.1 eV or more. No measurement tested the segregation energy from the semiconductor's interior, which site is lowest, the barriers themselves, or any value in HSE06 or at the lower density.", "numerical_checks": "In 24 cases at contacts, r²SCAN single points in VASP came within 0.08 eV of our DFT code's for one segregation energy each and any shift, and a finer k-mesh moved those by up to 0.04 eV. A longer search found no lower site for that energy but for a form of Se in Si that only a dense sheet can take. A slab thinner by a fifth moved four dopants' energies at one contact by up to 0.07 eV from the semiconductor's interior and 0.13 eV from the metal's.", "limits": "This is one ordered interface at 0 K, with one dopant atom in each cell. It has no steps, dislocations, vacancies, clusters or second phases, which can dominate a real sample, and nothing tests whether so much of the dopant would dissolve.", "interface": "Calculated figures here are r²SCAN's, unless another method is named. CoSi₂ (fluorite type, space group Fm-3m, with a = 5.32 Å before straining) is laid with its (111) face on Si(111), and its [−1 0 1] direction along the semiconductor's [1 0 −1]. The semiconductor has r²SCAN's own lattice, and the contact is strained to fit it, by +2.4% both along that direction and across it. That leaves it under a mean tension of 5.6 GPa, which a relaxed film lacks. That stress lowers a dopant's energy inside the contact by about 0.18 eV for each 5 Å³ that it adds, and does the opposite for one that shrinks the crystal. The Si ends in a plane of 4 Si. The next plane has 4 Si, and the one over it 4 Co. The bonds from the semiconductor to the contact, up to 1.2 times the sum of the covalent radii, are 4 Si–Co of 2.35 Å. In type B the silicide is turned by 180° about the normal. Each Co atom at the interface has eight Si neighbours. The slab has 29 Å of the semiconductor under 16 Å of the contact. The contact's far face is held on the strained crystal's sites, and is bare. Hydrogen closes every bond of the semiconductor's far face. The learned potential PET-MAD searched over where each crystal ends and how the two lie, with single atoms of Co and Si added or removed, and r²SCAN relaxed 5 of its lowest structures. The lowest of those was taken. Short anneals with that potential then found no lower arrangement of the same atoms. The search may have missed a lower structure, and kept only abrupt ones, so any mixing or further reaction of the two crystals is left out. The structure wasn't compared with a measured one.", "definitions": "The segregation energy is that of the cell with Bi on the lowest site found at the interface, less that with it on the lowest found in one side's interior, both in place of Si. It is negative where the dopant prefers the interface, which reaches from about 4.5 Å under the boundary to 2.9 Å over it. The boundary is the height at which Si, below, meets CoSi₂. The energies in sites count from that lowest site at the interface. Every cell is neutral and has one dopant, so in an interior too the dopants form a sheet. Its carriers can pass to the other side, 1 to 2 nm away, so that reference isn't a bulk crystal's at a set Fermi level. The shift is the doped cell's barrier for electrons less the clean cell's, from the electrostatic potential at the deep atoms of each side, so that it includes any band bending in the first 1 to 2 nm. The barrier for holes changes by as much the other way. A barrier lies between the Fermi level and a band edge of bulk Si, and is negative where the Fermi level is in that band. Bi was also tried in place of Co or as an interstitial, with DFT only where the potential put that near the lowest. Sites that replace different atoms are compared at the chemical potentials that the crystals Si and CoSi₂ set.", "warnings": ["In r²SCAN the fit leaves CoSi₂ under a mean tension of 5.6 GPa, which can move a misfitting dopant's energy there by tenths of an eV from a relaxed film's.", "Some of these results are doubtful; see the notes after them."], "dopant_density_in_1e14_per_cm2": 1.95, "segregation_energy_eV": {"from the interior of Si": {"r2SCAN": -0.94, "HSE06": -0.97}, "from the interior of CoSi₂": {"r2SCAN": -2.13, "HSE06": -1.91}}, "electron_barrier_shift_eV": {"r2SCAN": -0.28, "HSE06": -0.34}, "lowest_site_at_the_interface": {"relaxed_in": "r2SCAN", "place": "the second atomic layer of Si", "sort": "in place of Si", "height_over_the_boundary_A": -2.0, "neighbours": "4 Si at 2.62 to 2.69 Å", "replaces_atom": 71}, "partition_energy_eV": {"inside CoSi₂ less inside Si": {"r2SCAN": 1.18, "HSE06": 0.93}}, "barriers_eV": {"r2SCAN": {"clean": {"for electrons": 0.53, "for holes": 0.25}, "doped": {"for electrons": 0.25, "for holes": 0.53}}, "HSE06": {"clean": {"for electrons": 0.71, "for holes": 0.45}, "doped": {"for electrons": 0.37, "for holes": 0.79}}}, "at_a_lower_density_in_r2SCAN": {"dopant_density_in_1e14_per_cm2": 0.65, "segregation_energy_eV": {"from the interior of Si": -0.83, "from the interior of CoSi₂": -2.09}, "electron_barrier_shift_eV": -0.07, "neighbours_at_the_interface": "4 Si at 2.62 to 2.73 Å"}, "sites": [{"relaxed_in": "r2SCAN", "place": "the interior of Si", "sort": "in place of Si", "height_over_the_boundary_A": -14.6, "neighbours": "4 Si at 2.62 to 2.65 Å", "replaces_atom": 36, "counts_as_the_interface": false, "energy_eV": {"r2SCAN": 0.94, "HSE06": 0.97}, "raises_the_upper_ends_levels_against_the_lowers_by_eV": {"r2SCAN": 0.59}}, {"relaxed_in": "r2SCAN", "place": "the sixth atomic layer of Si", "sort": "in place of Si", "height_over_the_boundary_A": -8.3, "neighbours": "4 Si at 2.61 to 2.65 Å", "replaces_atom": 40, "counts_as_the_interface": false, "energy_eV": {"r2SCAN": 0.86}, "raises_the_upper_ends_levels_against_the_lowers_by_eV": {"r2SCAN": 0.54}}, {"relaxed_in": "r2SCAN", "place": "the third atomic layer of Si", "sort": "in place of Si", "height_over_the_boundary_A": -4.3, "neighbours": "4 Si at 2.60 to 2.62 Å", "replaces_atom": 70, "counts_as_the_interface": true, "energy_eV": {"r2SCAN": 0.71, "HSE06": 0.69}, "electron_barrier_shift_eV": {"r2SCAN": -0.53, "HSE06": -0.68}}, {"relaxed_in": "r2SCAN", "place": "the second atomic layer of Si", "sort": "in place of Si", "height_over_the_boundary_A": -2.0, "neighbours": "4 Si at 2.62 to 2.69 Å", "replaces_atom": 71, "counts_as_the_interface": true, "energy_eV": {"r2SCAN": 0.0, "HSE06": 0.0}, "electron_barrier_shift_eV": {"r2SCAN": -0.28, "HSE06": -0.34}}, {"relaxed_in": "r2SCAN", "place": "the first atomic layer of Si", "sort": "in place of Si", "height_over_the_boundary_A": -1.2, "neighbours": "3 Si at 2.64 to 2.65 Å and 1 Co at 2.66 Å", "replaces_atom": 72, "counts_as_the_interface": true, "energy_eV": {"r2SCAN": 0.32}, "electron_barrier_shift_eV": {"r2SCAN": -0.35}}, {"relaxed_in": "r2SCAN", "place": "the interior of CoSi₂", "sort": "in place of Si", "height_over_the_boundary_A": 8.2, "neighbours": "4 Co at 2.47 to 2.48 Å and 6 Si at 2.82 to 2.84 Å", "replaces_atom": 115, "counts_as_the_interface": false, "energy_eV": {"r2SCAN": 2.13, "HSE06": 1.91}}], "change_in_an_electrons_potential_energy": {"about": "In r²SCAN, with the dopant on that lowest site: the median over the other atoms in slices of 4 Å, against the deep atoms of Si.", "height_over_the_boundary_A": [-30, -27, -22, -17, -14, -10, -6, -1, 2, 6, 10, 14, 17], "eV": [0.0, 0.0, 0.0, 0.0, 0.0, -0.02, -0.06, 0.12, 0.28, 0.28, 0.28, 0.28, 0.28]}, "structures": {"about": "Cartesian positions in Å, both relaxed in r²SCAN. The doped one has the lowest site at the interface, and began from PET-MAD's relaxed structure. Atoms count from 1.", "cell": [[7.6993, 0.0, 0.0], [-3.8496, 6.6678, 0.0], [0.0, 0.0, 61.9063]], "boundary_z": 38.22, "held_atoms": [1, 2, 8, 9, 15, 16, 22, 23, 29, 30, 31, 32, 120, 122, 123, 131, 133, 134, 142, 144, 145, 153, 155, 156], "clean": ["Si -1.916 3.330 7.995", "Si 0.008 4.442 8.755", "Si 0.011 4.439 11.109", "Si 1.936 5.550 11.895", "Si 1.938 5.548 14.251", "Si -3.836 6.660 15.037", "Si -3.834 6.658 17.394", "Si -3.840 6.665 7.995", "Si 1.934 1.108 8.755", "Si 1.936 1.105 11.109", "Si 3.861 2.217 11.895", "Si 3.863 2.215 14.251", "Si -1.911 3.326 15.037", "Si -1.909 3.324 17.394", "Si 1.934 3.331 7.996", "Si 3.859 4.442 8.755", "Si 3.861 4.439 11.109", "Si -1.913 5.550 11.895", "Si -1.911 5.548 14.252", "Si 0.013 6.660 15.037", "Si 0.015 6.658 17.394", "Si 0.009 6.664 7.995", "Si 5.783 1.107 8.755", "Si 5.786 1.105 11.109", "Si 0.011 2.217 11.895", "Si 0.013 2.215 14.251", "Si 1.938 3.326 15.037", "Si 1.940 3.324 17.394", "H -1.917 3.331 6.500", "H -3.843 6.665 6.500", "H 1.934 3.329 6.501", "H 0.007 6.664 6.500", "Si 1.940 1.101 18.180", "Si 1.942 1.100 20.537", "Si 3.867 2.211 21.322", "Si 3.869 2.209 23.679", "Si -1.906 3.320 24.465", "Si -1.904 3.319 26.822", "Si 0.021 4.430 27.608", "Si 0.022 4.428 29.965", "Si 1.947 5.540 30.750", "Si 0.015 4.435 18.180", "Si 0.017 4.433 20.537", "Si 1.942 5.545 21.322", "Si 1.944 5.543 23.679", "Si -3.831 6.654 24.465", "Si -3.828 6.652 26.822", "Si 1.946 1.096 27.608", "Si 1.947 1.094 29.965", "Si 3.872 2.206 30.750", "Si 5.790 1.101 18.180", "Si 5.792 1.100 20.537", "Si 0.017 2.211 21.322", "Si 0.019 2.209 23.679", "Si 1.944 3.320 24.465", "Si 1.946 3.319 26.822", "Si 3.870 4.430 27.608", "Si 3.872 4.428 29.965", "Si -1.903 5.540 30.750", "Si 3.865 4.435 18.180", "Si 3.867 4.434 20.537", "Si -1.908 5.545 21.322", "Si -1.906 5.543 23.679", "Si 0.019 6.654 24.465", "Si 0.021 6.652 26.822", "Si 5.795 1.096 27.608", "Si 5.797 1.095 29.965", "Si 0.022 2.206 30.750", "Si 1.948 5.539 33.107", "Si -3.827 6.650 33.893", "Si -3.823 6.648 36.241", "Si 1.951 1.092 37.137", "Si 0.019 2.199 39.100", "Si 0.023 2.205 33.107", "Si 1.948 3.316 33.893", "Si 1.952 3.315 36.241", "Si 3.876 4.426 37.137", "Si 1.944 5.532 39.100", "Co 5.794 1.087 39.485", "Si 5.798 1.085 41.914", "Si 1.945 3.310 40.379", "Co 0.021 6.643 42.619", "Si -0.001 6.655 44.929", "Si 0.017 2.200 43.371", "Co 0.020 4.421 39.484", "Si 0.024 4.419 41.914", "Si 3.870 6.644 40.379", "Co 5.795 3.309 42.619", "Si 5.773 3.321 44.929", "Si 1.941 5.534 43.371", "Si -1.902 5.538 33.108", "Si 0.023 6.650 33.893", "Si 0.027 6.648 36.241", "Si 5.801 1.092 37.138", "Si 3.869 2.199 39.100", "Si 3.873 2.205 33.107", "Si -1.902 3.316 33.893", "Si -1.898 3.314 36.241", "Si 0.026 4.426 37.137", "Si -1.905 5.532 39.100", "Co 1.944 1.087 39.484", "Si 1.949 1.085 41.914", "Si 5.795 3.310 40.379", "Co 3.870 6.643 42.619", "Si 3.849 6.655 44.929", "Si 3.866 2.200 43.371", "Co 3.869 4.421 39.485", "Si 3.874 4.419 41.914", "Si 0.020 6.644 40.379", "Co 1.946 3.309 42.619", "Si 1.924 3.321 44.929", "Si -1.908 5.534 43.371", "Co -1.926 5.544 45.662", "Si -1.922 5.541 47.957", "Si 5.772 1.100 46.368", "Co 3.847 4.433 48.674", "Si 3.862 4.424 50.980", "Si -0.007 6.658 49.381", "Co 1.934 3.315 51.678", "Si 1.925 3.321 53.972", "Si -1.920 5.540 52.421", "Co 0.000 2.209 54.689", "Si 3.850 4.431 55.406", "Co -0.001 2.210 45.662", "Si 0.003 2.207 47.957", "Si 3.847 4.434 46.368", "Co 5.772 1.099 48.674", "Si 5.787 1.091 50.980", "Si 1.918 3.324 49.381", "Co 0.009 6.649 51.678", "Si 0.000 6.654 53.972", "Si 0.004 2.206 52.421", "Co -1.925 5.543 54.689", "Si 5.774 1.097 55.406", "Co 1.924 5.544 45.662", "Si 1.928 5.541 47.957", "Si 1.922 1.100 46.368", "Co -0.003 4.433 48.674", "Si 0.012 4.424 50.980", "Si 3.843 6.658 49.381", "Co 5.783 3.315 51.678", "Si 5.774 3.321 53.972", "Si 1.929 5.540 52.421", "Co 3.850 2.209 54.689", "Si 0.000 4.431 55.406", "Co 3.848 2.210 45.662", "Si 3.853 2.207 47.957", "Si -0.003 4.434 46.368", "Co 1.922 1.099 48.674", "Si 1.937 1.091 50.980", "Si 5.768 3.324 49.381", "Co 3.858 6.649 51.678", "Si 3.850 6.654 53.972", "Si 3.854 2.206 52.421", "Co 1.925 5.543 54.689", "Si 1.925 1.097 55.406"], "doped": ["Si -1.916 3.330 7.854", "Si 0.008 4.442 8.614", "Si 0.011 4.439 10.968", "Si 1.936 5.550 11.755", "Si 1.938 5.548 14.111", "Si -3.837 6.659 14.896", "Si -3.835 6.657 17.252", "Si -3.840 6.665 7.854", "Si 1.934 1.108 8.614", "Si 1.936 1.105 10.968", "Si 3.861 2.216 11.756", "Si 3.863 2.214 14.112", "Si -1.912 3.326 14.898", "Si -1.909 3.324 17.255", "Si 1.934 3.331 7.854", "Si 3.859 4.442 8.614", "Si 3.861 4.439 10.968", "Si -1.914 5.550 11.755", "Si -1.911 5.548 14.111", "Si 0.013 6.659 14.898", "Si 0.015 6.657 17.255", "Si 0.009 6.664 7.854", "Si 5.783 1.107 8.614", "Si 5.785 1.105 10.968", "Si 0.011 2.216 11.755", "Si 0.013 2.214 14.111", "Si 1.938 3.326 14.898", "Si 1.939 3.324 17.255", "H -1.917 3.331 6.359", "H -3.843 6.665 6.359", "H 1.934 3.329 6.360", "H 0.007 6.664 6.359", "Si 1.939 1.100 18.039", "Si 1.940 1.098 20.396", "Si 3.866 2.210 21.175", "Si 3.868 2.208 23.529", "Si -1.910 3.317 24.322", "Si -1.911 3.314 26.678", "Si 0.020 4.429 27.432", "Si 0.023 4.427 29.773", "Si 1.927 5.527 30.600", "Si 0.015 4.435 18.043", "Si 0.017 4.433 20.401", "Si 1.942 5.544 21.185", "Si 1.944 5.543 23.544", "Si -3.831 6.653 24.336", "Si -3.830 6.651 26.697", "Si 1.947 1.096 27.480", "Si 1.950 1.094 29.843", "Si 3.871 2.204 30.644", "Si 5.790 1.100 18.039", "Si 5.792 1.098 20.396", "Si 0.017 2.209 21.185", "Si 0.019 2.207 23.544", "Si 1.947 3.317 24.322", "Si 1.951 3.314 26.678", "Si 3.869 4.426 27.480", "Si 3.872 4.423 29.842", "Si -1.882 5.526 30.600", "Si 3.864 4.436 18.039", "Si 3.866 4.434 20.396", "Si -1.909 5.544 21.185", "Si -1.907 5.543 23.544", "Si 0.018 6.658 24.322", "Si 0.020 6.658 26.678", "Si 5.792 1.096 27.481", "Si 5.794 1.095 29.843", "Si 0.022 2.228 30.599", "Si 1.908 5.514 32.956", "Si -3.826 6.649 33.525", "Bi -3.809 6.637 36.141", "Si 2.169 1.214 37.219", "Si 0.028 2.196 39.108", "Si 0.023 2.249 32.956", "Si 1.954 3.311 33.817", "Si 1.930 3.324 36.184", "Si 3.876 4.172 37.219", "Si 1.953 5.530 39.108", "Co 5.815 1.077 39.494", "Si 5.806 1.083 41.919", "Si 1.968 3.299 40.374", "Co 0.029 6.639 42.614", "Si 0.010 6.650 44.925", "Si 0.025 2.199 43.372", "Co 0.030 4.417 39.453", "Si 0.033 4.416 41.899", "Si 3.876 6.642 40.380", "Co 5.804 3.307 42.614", "Si 5.785 3.318 44.925", "Si 1.948 5.531 43.372", "Si -1.861 5.514 32.956", "Si 0.023 6.655 33.817", "Si 0.033 6.626 36.184", "Si 5.602 1.206 37.214", "Si 3.877 2.197 38.993", "Si 3.873 2.203 33.010", "Si -1.908 3.311 33.817", "Si -1.878 3.320 36.185", "Si 0.024 4.425 37.128", "Si -1.894 5.528 39.115", "Co 1.939 1.075 39.498", "Si 1.957 1.083 41.919", "Si 5.789 3.297 40.373", "Co 3.878 6.641 42.620", "Si 3.859 6.651 44.930", "Si 3.873 2.199 43.371", "Co 3.879 4.436 39.498", "Si 3.881 4.416 41.920", "Si 0.030 6.658 40.373", "Co 1.952 3.308 42.614", "Si 1.934 3.318 44.925", "Si -1.899 5.531 43.372", "Co -1.915 5.540 45.662", "Si -1.916 5.540 47.957", "Si 5.781 1.096 46.368", "Co 3.853 4.432 48.676", "Si 3.865 4.424 50.982", "Si -0.001 6.657 49.380", "Co 1.936 3.314 51.678", "Si 1.925 3.321 53.972", "Si -1.918 5.540 52.421", "Co 0.000 2.209 54.689", "Si 3.850 4.431 55.406", "Co 0.009 2.206 45.662", "Si 0.009 2.206 47.956", "Si 3.857 4.430 46.369", "Co 5.778 1.098 48.674", "Si 5.789 1.090 50.981", "Si 1.924 3.323 49.379", "Co 0.011 6.649 51.678", "Si 0.000 6.654 53.972", "Si 0.006 2.205 52.421", "Co -1.925 5.543 54.689", "Si 5.774 1.098 55.406", "Co 1.934 5.540 45.662", "Si 1.934 5.540 47.956", "Si 1.932 1.096 46.369", "Co 0.003 4.432 48.673", "Si 0.014 4.424 50.978", "Si 3.849 6.657 49.381", "Co 5.785 3.314 51.678", "Si 5.774 3.321 53.972", "Si 1.932 5.540 52.421", "Co 3.850 2.209 54.689", "Si 0.000 4.431 55.406", "Co 3.859 2.206 45.660", "Si 3.859 2.206 47.955", "Si 0.008 4.430 46.366", "Co 1.928 1.098 48.675", "Si 1.940 1.089 50.982", "Si 5.774 3.323 49.380", "Co 3.861 6.648 51.678", "Si 3.850 6.654 53.972", "Si 3.857 2.205 52.422", "Co 1.925 5.543 54.689", "Si 1.925 1.098 55.406"]}, "notes_on_the_results": {"warnings": ["On some of the other sites r²SCAN's Fermi level reaches a band edge, which limits their shifts."]}, "run_times": ["r²SCAN relaxation in our DFT code, 16 runs (156 atoms): 158 to 416 s each on 16 vCPUs (AMD EPYC).", "search of the dopant's sites with the learned potential PET-MAD (156 atoms): 585 s on 16 vCPUs (AMD EPYC).", "r²SCAN single point in our DFT code, 22 runs (2 to 156 atoms): 3 to 526 s each on 16 vCPUs (AMD EPYC).", "HSE06 single point in our DFT code, 10 runs (156 atoms): 215 to 496 s each on 32 vCPUs (AMD EPYC).", "r²SCAN relaxation in our DFT code, 4 runs (468 atoms): 706 to 962 s each on 32 vCPUs (AMD EPYC).", "r²SCAN single point in our DFT code, 4 runs (468 atoms): 395 to 991 s each on 32 vCPUs (AMD EPYC).", "r²SCAN band edges of a bulk crystal in our DFT code, 2 runs (2 atoms): 5 s each on 16 vCPUs (AMD EPYC).", "HSE06 band edges of a bulk crystal in our DFT code (2 atoms): 7 s on 16 vCPUs (AMD EPYC)."]}